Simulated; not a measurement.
{"formula": "CuCo5O8", "space_group": "R-3m", "property": "band gap", "method": {"name": "HSE06, without phonons or spin–orbit coupling", "program": "dft", "known_error": "In our tests on 44 magnetic insulators of 3d metals, HSE06 missed the measured gap, mostly an edge of absorption, by 0.7 eV on average, and was usually too wide."}, "notes": ["Whether the gap is direct is judged in the zone of the magnetic cell, which is twice as large as the crystal's primitive cell and folds its bands.", "The remaining notes are on the crystal's structure and ground state.", "r²SCAN binds monovalent Cu in oxides too weakly against divalent Cu and the metal, by about 0.1 eV for each Cu atom in our test against measurement. So it makes Cu₂O unstable against CuO and Cu, though the real one is stable.", "r²SCAN+U can choose the wrong magnetic order, or give one to a crystal that really has none."], "caution": "The crystal's structure or ground state is in some doubt; see the notes after the results.", "structure": {"cell": {"a": 5.727, "c": 14.156}, "sites": [["Cu", "3a", 0, 0, 0], ["Co", "6c", 0, 0, 0.3753], ["Co", "9d", 0.5, 0, 0.5], ["O", "6c", 0, 0, 0.2364], ["O", "18h", 0.1509, 0.8491, 0.0909]], "relaxed_in": "r²SCAN+U (U = 2.3 eV on Co)", "starting_structure": "a calculated one from the Materials Project"}, "values": {"band_gap_eV": 1.93, "gap_type": "indirect", "least_direct_gap_eV": 2.12, "sizes_of_the_largest_moments_within_atomic_spheres_μB": {"Co": 2.45, "Cu": 1.06, "O": 0.1}}, "ground_state": {"method": "r²SCAN+U", "program": "dft", "energy_above_hull_meV_per_atom": 8, "band_gap_eV": 0.88, "magnetic_order": "antiferromagnetic"}, "notes_on_the_results": {"notes": ["The remaining notes are on the crystal's structure and ground state.", "The crystal's relaxation began in space group C2/m with 28 atoms in the primitive cell, and ended within 0.03 Å of the higher symmetry of space group R-3m.", "One compound that might be among its lowest competing phases, Cu₅Co₁₉O₃₂ (structure by analogy, space group R3m, with 56 atoms in its primitive cell), went uncalculated, so the energy above the hull may be too low."]}, "run_times": {"this_property": ["HSE06 single point (28 atoms, 32 k-points, spin-polarised): 68 s on 16 vCPUs (AMD EPYC)."]}}